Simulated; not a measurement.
{"formula": "K3CuP2S7", "space_group": "P2_1/c", "property": "band gap under pressure", "method": {"name": "r²SCAN+rVV10, from cells of slightly less and more volume with the shape and atoms relaxed, at 0 K", "program": "dft", "known_error": "In our tests of r²SCAN on nine mostly stiff crystals without moments, the gap's dE/d ln V was on average 1.0 eV from the measured one and its dE/dP 7 meV per GPa, though a soft crystal's error per GPa can be many times that."}, "notes": ["The remaining notes are on the crystal's structure and ground state.", "r²SCAN+rVV10 puts Cu's and Ag's filled d levels too high, so such a compound's gap is typically 0.6 to 1.1 eV too narrow, and can close."], "caution": "Some of these results are doubtful; see the notes after them.", "values": {"gap_slope_with_pressure_meV_per_GPa": -12.4, "gap_slope_with_log_volume_eV": 0.27, "least_direct_gap_slope_with_log_volume_eV": 0.47, "hydrostatic_bulk_modulus_GPa": 21.7}, "structure": {"cell": {"a": 15.021, "b": 6.671, "c": 12.943, "beta": 99.42}, "sites": [["K", "4e", 0.0274, 0.2227, 0.4042], ["K", "4e", 0.1972, 0.7366, 0.8175], ["K", "4e", 0.4276, 0.133, 0.8399], ["Cu", "4e", 0.3033, 0.5186, 0.0643], ["P", "4e", 0.146, 0.2404, 0.6702], ["P", "4e", 0.3385, -0.0012, 0.1148], ["S", "4e", 0.0123, 0.1949, 0.1492], ["S", "4e", 0.1635, 0.5205, 0.0919], ["S", "4e", 0.1918, 0.0147, 0.0854], ["S", "4e", 0.209, 0.2354, 0.8183], ["S", "4e", 0.3615, 0.7052, 0.5042], ["S", "4e", 0.3848, 0.5991, 0.7592], ["S", "4e", 0.3957, 0.2366, 0.581]], "relaxed_in": "r²SCAN+rVV10", "starting_structure": "a calculated one from the Materials Project"}, "ground_state": {"method": "r²SCAN+rVV10", "program": "dft", "energy_above_hull_meV_per_atom": 0, "band_gap_eV": 2.48, "magnetic_order": "none"}, "notes_on_the_results": {"notes": ["With 2% less and more volume (steps of 0.02 in ln V), and the shape and atoms relaxed, the pressure changes by +0.46 and −0.40 GPa, which is a bulk modulus of 21.7 GPa. Each 1% of volume changes a by 0.31%, b by 0.21% and c by 0.46%, and the angles too.", "The r²SCAN+rVV10 gap changes by −4 meV when squeezed and by +6 meV when stretched, so dE/d ln V is 0.27 eV and dE/dP is −12.4 meV per GPa.", "The least direct gap changes by −10 meV when squeezed and by +9 meV when stretched, so its dE/d ln V is 0.47 eV and its dE/dP is −21.6 meV per GPa.", "A slope of under 1 eV in the volume is within the method's error, so even its sign is unsure."]}, "run_times": {"this_property": ["r²SCAN+rVV10 relaxation in a fixed cell, 7 runs (52 atoms, 36 k-points): from 33 s (1 step) to 3.7 min (6 steps) on 16 vCPUs (Intel Xeon), summing to 13 min.", "r²SCAN+rVV10 single point with band energies, 3 runs (52 atoms, 8 k-points, bands at 33 k-points): 34 to 68 s each on 16 vCPUs (Intel Xeon), summing to 2.4 min.", "Together these used 4.0 vCPU-hours."]}}